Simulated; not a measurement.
{"formula": "Ir2B3", "space_group": "P6_3/mmc", "property": "Mössbauer parameters", "of": {"nucleus": "193Ir"}, "method": {"name": "r²SCAN", "program": "dft", "known_error": "These runs use's own PAW data, which differ from the ground state's."}, "notes": ["Spin–orbit coupling is left out, which can move the gradients at and beside Ir. In our tests it moved some heavy elements' by next to nothing, and Bi's in Bi₂Se₃ by over half."], "values": {"sites": {"Ir": {"isomer_shift_mm_per_s": 0.64, "quadrupole_splitting_mm_per_s": -6.36, "Vzz_1e21_V_per_m2": -41.2, "asymmetry": 0, "Vzz_axis": "along c (towards a neighbouring B)"}}}, "structure": {"cell": {"a": 3.111, "c": 12.115}, "sites": [["Ir", "4f", "1/3", "2/3", 0.6389], ["B", "2c", "1/3", "2/3", 0.25], ["B", "4f", "1/3", "2/3", 0.0392]], "relaxed_in": "r²SCAN", "starting_structure": "a calculated one from the Alexandria database"}, "ground_state": {"method": "r²SCAN", "program": "dft", "energy_above_hull_meV_per_atom": 64, "magnetic_order": "none"}, "notes_on_the_results": {"notes": ["The parameters are for atoms at rest. Velocities are for the γ ray of 73 keV. The splitting has the sign of eQVzz, for the ground level's tabulated quadrupole moment Q of +751 mb (Stone, IAEA, INDC(NDS)-0833, 2021).", "By Löwdin's projections in the DFT code, Ir's d orbitals hold 7.73 electrons, and dxy + dx²−y² − (dxz + dyz)/2 − dz² is +0.18, with z along the axis of Vzz. These counts move charge from anions to cations, so they compare only between sites with like neighbours, and to about 0.03 electron. A positive imbalance makes Vzz more positive, but uneven p orbitals, which aren't counted, often outweigh it.", "The isomer shift is against Ir metal, from the density at the nucleus by a straight line that is fitted to the measured shifts of 7 sites. So few sites make the known error itself unsure, and five of them are complex ions, which we calculated in salts of our own choice."]}, "run_times": {"this_property": ["r²SCAN single point with electric field gradients (10 atoms, 4,732 k-points): 38 s on 4 vCPUs (Intel Xeon).", "r²SCAN single point with electric field gradients on a coarser k-mesh as a check (10 atoms, 2,400 k-points): 19 s on 4 vCPUs (Intel Xeon).", "r²SCAN single point (10 atoms, 1,024 k-points): 11 s on 4 vCPUs (AMD EPYC).", "Together these used 4.5 vCPU-minutes."]}}